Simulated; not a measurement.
{"series": "TaH2* → TaH* + H*, on the clean faces of conductors", "what_changes": "the face", "about": "These values are gathered from the members' own records, and the series may have further members that aren't given here. A pair of members is compared in the methods that have both. The methods disagree on it if two put it in opposite orders, each by more than any stated margin, and it's otherwise too close to tell if one is within that margin. Signs are counted likewise. A percentage is null where the mean size is within the margin. Agreement between methods doesn't show that they're right.", "quantities": [{"quantity": "the reaction's energy, in eV", "methods_and_checks": ["Plane-wave PAW DFT. rev-vdW-DF2 made the structures and vibrations, from starts that learned potentials proposed, and r²SCAN+rVV10, optB88-vdW and RPBE are single points on those structures. optB88-vdW is close kin to rev-vdW-DF2, so their agreement shows little, and RPBE has no dispersion, so it binds large fragments too weakly. A star marks what is adsorbed. Each fragment is alone in its cell on a clean face, where a film that grows is crowded and rough. Energies are electronic, with no zero-point energy unless they say so. Against 9 binding energies of H, O and small molecules on Ru, Rh and Ir, derived from measurements, the mean absolute error was 0.33 eV (29% of the mean size) in rev-vdW-DF2, 0.49 (43%) in r²SCAN+rVV10, 0.33 (29%) in optB88-vdW and 0.29 (25%) in RPBE. In rev-vdW-DF2, all of them were too strong. RPBE's error is mostly that of NH₃ and two alkanes, which it binds too weakly or not at all. In rev-vdW-DF2, 7 differences between them of over 0.2 eV (0.61 on average) were 25% off, and 100% had the right sign. So rev-vdW-DF2 missed our pass mark (0.2 eV and 25%, with differences under 50% off and 85% right in sign). Trends between faces are barely tested. No measured case had a halogen, a precursor or a large ligand, or was on Mo or a compound. In all 26 whole reactions that were checked against tabulated enthalpies (of metal halides, carbonyls and RuO₄), all four methods put the way from the gaseous precursor to the film too far uphill, by a mean 1.6 to 1.9 eV a molecule (47% to 57% of the mean size). Their spread doesn't show this error, and how it's shared among the steps is unknown."], "members": [{"member": "TaSi₂(10-12)", "note": "TaH2* moves an atom of the slab by 1.26 Å, so it doesn't simply lie on the face as that was cut. TaH* moves an atom of the slab by 1.32 Å, so it doesn't simply lie on the face as that was cut.", "rev-vdW-DF2": 0.22, "r²SCAN+rVV10": 0.18, "optB88-vdW": 0.24, "RPBE": 0.21}, {"member": "ε-TaN(10-11)", "rev-vdW-DF2": 0.02, "r²SCAN+rVV10": 0.08, "optB88-vdW": 0.03, "RPBE": 0.08}], "agreement": {"margin": 0.05, "all methods but RPBE": {"on_each_member's_sign": {"agree": 1, "disagree": 0, "too_close_to_tell": 1}, "on_each_pair's_order": {"agree": 1, "disagree": 0}}, "all methods": {"on_each_member's_sign": {"agree": 1, "disagree": 0, "too_close_to_tell": 1}, "on_each_pair's_order": {"agree": 1, "disagree": 0}}, "r²SCAN+rVV10 against rev-vdW-DF2": {"on_each_member's_sign": {"agree": 1, "disagree": 0, "too_close_to_tell": 1}, "on_each_pair's_order": {"agree": 1, "disagree": 0}, "mean_difference": 0.01, "mean_absolute_difference_as_percent_of_the_mean_size": 41.7, "mean_absolute_difference_in_changes_between_members_as_percent_of_their_mean_size": 50.0}, "optB88-vdW against rev-vdW-DF2": {"on_each_member's_sign": {"agree": 1, "disagree": 0, "too_close_to_tell": 1}, "on_each_pair's_order": {"agree": 1, "disagree": 0}, "mean_difference": 0.015, "mean_absolute_difference_as_percent_of_the_mean_size": 12.5, "mean_absolute_difference_in_changes_between_members_as_percent_of_their_mean_size": 5.0}, "RPBE against rev-vdW-DF2": {"on_each_member's_sign": {"agree": 1, "disagree": 0, "too_close_to_tell": 1}, "on_each_pair's_order": {"agree": 1, "disagree": 0}, "mean_difference": 0.025, "mean_absolute_difference_as_percent_of_the_mean_size": 29.2, "mean_absolute_difference_in_changes_between_members_as_percent_of_their_mean_size": 35.0}}}, {"quantity": "the barrier, as the rise from the reactants to the highest of them, the top and the products, in eV", "methods_and_checks": ["Plane-wave PAW DFT. rev-vdW-DF2 made the structures and vibrations, from starts that learned potentials proposed, and r²SCAN+rVV10, optB88-vdW and RPBE are single points on those structures. optB88-vdW is close kin to rev-vdW-DF2, so their agreement shows little, and RPBE has no dispersion, so it binds large fragments too weakly. A star marks what is adsorbed. Each fragment is alone in its cell on a clean face, where a film that grows is crowded and rough. Energies are electronic, with no zero-point energy unless they say so. Against 15 barriers of small molecules on Ru, Rh, Ir and NiAl, derived from measurements (three are those of functionals that match molecular beams, one of them RPBE), the mean absolute error was 0.41 eV (46% of the mean size) in rev-vdW-DF2, 0.50 (55%) in r²SCAN+rVV10, 0.35 (39%) in optB88-vdW and 0.16 (18%) in RPBE. On average rev-vdW-DF2 put the 7 from the gas 0.56 eV (77%) too low, the 5 splittings on the surface 0.29 eV (31%) too low and the 3 recombinations 0.28 eV (22%) too high. In rev-vdW-DF2, 29 differences between them of over 0.2 eV (0.87 on average) were 58% off, and 86% had the right sign. So rev-vdW-DF2 missed our pass mark (0.2 eV and 25%, with differences under 50% off and 85% right in sign). RPBE met it. Trends between faces are barely tested. No measured case had a halogen, a precursor or a large ligand, or was on Mo or a silicide. In all 26 whole reactions that were checked against tabulated enthalpies (of metal halides, carbonyls and RuO₄), all four methods put the way from the gaseous precursor to the film too far uphill, by a mean 1.6 to 1.9 eV a molecule (47% to 57% of the mean size). Their spread doesn't show this error, and how it's shared among the steps is unknown."], "members": [{"member": "TaSi₂(10-12)", "note": "TaH2* moves an atom of the slab by 1.26 Å, so it doesn't simply lie on the face as that was cut. TaH* moves an atom of the slab by 1.32 Å, so it doesn't simply lie on the face as that was cut. The top moves an atom of the slab by 1.24 Å, so it doesn't simply lie on the face as that was cut.", "rev-vdW-DF2": 0.57, "r²SCAN+rVV10": 0.62, "optB88-vdW": 0.58, "RPBE": 0.53}, {"member": "ε-TaN(10-11)", "note": "On the lowest proposed path DFT found no saddle, and its start relaxed straight to the products. ", "r²SCAN+rVV10": 0.54, "optB88-vdW": 0.44, "RPBE": 0.52}]}]}